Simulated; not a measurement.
{"property": "adsorption energy", "adsorbate": "SbEt3", "adsorbate_name": "triethylantimony", "adsorbate_formula": "C6H15Sb", "surface": "bare Cu(111)", "series": ["Adsorption of compounds of Sb on bare Cu(111), changing the ligands", "Adsorption of the compounds MEt3 on bare Cu(111), changing the central atom M", "Adsorption of SbEt3 on the metals, nitrides and oxides that meet in selective deposition, changing the surface"], "definition": "The energy of the slab with one adsorbate, less those of the relaxed clean slab and the free adsorbate, so that a negative one means binding. It has no zero-point, thermal or spin–orbit term.", "method": "Plane-wave PAW DFT, with a dipole correction and Gaussian smearing of 0.2 eV, extrapolated to none. r²SCAN+rVV10 relaxed the slabs at a cutoff of 570 eV with a shifted 2×2 mesh, and their energies are single points with a shifted 3×3 mesh. rev-vdW-DF2 and vdW-DF2 each relaxed the lowest structure and its references again, with no search of its own (so a looser form may be lower in it) and with the slab scaled to its own lattice, at 510 eV (570 for vdW-DF2). The free adsorbate is in a box, at Γ with 0.01 eV of smearing, relaxed from a conformer that the learned potential OrbMol chose. The DFT code's cutoffs are the middle of a smooth edge, and its single points have its search for lower electronic states. The slab's runs have no spin.", "slab": "The slab was cut from the bulk crystal, with 4 atomic layers. The lowest 2 are held at the bulk's places. Its pattern was then repeated in a wider cell. Its cell has 108 Cu, and one adsorbate on one side, which is 0.67 per nm².", "search": "The learned potential PET-MAD with D3 and another learned potential proposed poses from 240 starts and 48 further moves. DFT took a few steps in 10 trials, and went on to relax 4. The search was for the whole molecule, and didn't look for its reactions, whose products may lie much lower. Starts were put in contact, so a barrier may lie between the gas and a structure here.", "known_errors": "Against 16 measured energies of NH₃ and small organic molecules on Cu, Ag, Au and Pt, r²SCAN+rVV10 failed our check. It missed them by 0.22 eV on average (31% of their mean), always binding too strongly, and changes between like cases by 0.22 eV (42%). The other methods' errors in the energies were 11% in rev-vdW-DF2, 34% in vdW-DF2 and 55% in RPBE (4 cases). None of those adsorbates had Sb. Against the RPA on its own structures, on Cu, Ru, Mo and TiN, r²SCAN+rVV10 bound molecules more strongly by 0.42 eV on average (44%, in 38 cases), and atoms and radicals by 0.45 eV (12%, in 17). rev-vdW-DF2 did so by 21% and 13%. In 70 random cases, two searches that were at least as thorough as this one differed by over 0.05 eV in five (by up to 1.2 eV, or about 50%), and in a sixth only one of them found a minimum with the molecule whole. So a lower structure is missed in a few per cent or more. In 25 cases, 1.3 to 2 times the area moved the energy by 0.02 eV on average (1%), and 0.19 at most. On ten metallic faces two more held layers moved CO's and O's energies by 0.06 eV on average (2%), and by 0.13 at most.", "adsorption_energy_eV": {"r²SCAN+rVV10": -1.94, "rev-vdW-DF2": -1.56, "vdW-DF2": -0.95}, "agreement": "The 3 functionals agree on the sign. They span 0.99 eV, or 51% of r²SCAN+rVV10's value.", "log10_of_the_desorption_rate_per_s": {"about": "Only an estimate, which takes the binding energy for the barrier. Its prefactor of 1e16 per second is assumed, and could be off by two or three powers of ten. Each 0.1 eV of error in the energy is about another, and r²SCAN+rVV10 mostly binds too strongly, so the true rate is probably higher, and may lie outside the range. A reaction may come first.", "150 °C": {"r²SCAN+rVV10": -7, "range_over_the_functionals": [-7, 5]}, "300 °C": {"r²SCAN+rVV10": -1, "range_over_the_functionals": [-1, 8]}}, "in_r²SCAN+rVV10": {"geometry": {"about": "A bond here is a distance within 0.4 Å of the sum of two covalent radii, or 0.3 Å with H.", "binding": "Its Sb is bonded to 3 Cu of the surface, in a hollow with an atom of the next layer beneath it.", "bonds_to_the_surface": {"adsorbate Sb (which had bonds to 3 C) to surface Cu": {"ang": [2.73, 2.73, 2.77], "bond_index_ICOBI": [0.17, 0.17, 0.16]}}, "height_of_its_lowest_Sb_over_the_outermost_Cu_ang": 2.35, "angles_free_and_adsorbed_deg": {"at its bonded Sb": [[94.7, 95.3, 95.3], [96.2, 96.8, 96.9]]}, "largest_move_in_the_slab_but_for_H_ang": {"Cu": 0.03}, "shortest_distance_to_its_periodic_images_ang": 6.91}, "parts_of_the_energy_eV": {"straining_the_slab": 0.01, "straining_the_adsorbate": 0.07, "joining_the_two_in_those_shapes": -2.02}, "rVV10's_term_within_the_whole_eV": -0.7, "bader_charges_e": {"net_on_the_adsorbate's_atoms": 0.29, "at_its_closest_bonds_before_and_after": {"adsorbate Sb (which had bonds to 3 C)": [1.01, 1.09], "surface Cu": [-0.03, -0.03]}}, "dipole_of_the_free_adsorbate_debye": 0.91, "work_function_clean_and_covered_eV": [4.94, 3.94], "d_band_centre_of_the_clean_site_from_the_fermi_level_eV": {"Cu": -2.6}, "other_relaxed_structures": [{"binding": "Its Sb is bonded to 3 Cu of the surface, in a hollow with an atom of the next layer beneath it.", "closest_bonds": ["adsorbate Sb (which had bonds to 3 C) to surface Cu, 2.70 Å", "adsorbate Sb (which had bonds to 3 C) to surface Cu, 2.74 Å"], "energy_from_the_same_zero_eV": -1.89}, {"binding": "Its Sb is bonded to 2 Cu of the surface.", "closest_bonds": ["adsorbate Sb (which had bonds to 3 C) to surface Cu, 2.66 Å", "adsorbate Sb (which had bonds to 3 C) to surface Cu, 2.67 Å"], "energy_from_the_same_zero_eV": -1.89}, {"binding": "Its Sb is bonded to 3 Cu of the surface, in a hollow with no atom of the next layer beneath it.", "closest_bonds": ["adsorbate Sb (which had bonds to 3 C) to surface Cu, 2.73 Å", "adsorbate Sb (which had bonds to 3 C) to surface Cu, 2.76 Å"], "energy_from_the_same_zero_eV": -1.88}], "structure": {"about": "In Å, from the slab's nearest atom, with z along the outward normal.", "cell_ang": [[13.081, 0.0, 0.0], [-6.541, 11.329, 0.0], [0.0, 0.0, 30.0]], "adsorbate": ["Sb -2.87 0.00 2.36", "C 0.03 0.22 3.43", "C -1.28 0.99 3.46", "H 0.41 0.11 2.41", "H -0.07 -0.77 3.86", "H 0.80 0.76 3.99", "H -1.17 1.99 3.02", "H -1.68 1.10 4.47", "C -4.10 -2.63 3.47", "C -2.79 -1.87 3.47", "H -4.41 -2.91 2.45", "H -4.02 -3.56 4.04", "H -4.92 -2.04 3.90", "H -2.49 -1.57 4.48", "H -1.98 -2.46 3.03", "C -4.53 2.39 3.45", "C -4.53 0.88 3.46", "H -4.63 2.78 2.43", "H -5.37 2.79 4.02", "H -3.61 2.81 3.87", "H -4.42 0.48 4.48", "H -5.45 0.46 3.03"], "nearest_atoms_of_the_slab": ["Cu 0.00 0.00 0.00", "Cu -4.39 2.54 0.00", "Cu -4.39 -2.53 0.00", "Cu -2.19 -1.26 0.04", "Cu -2.20 1.27 0.04", "Cu -4.38 0.00 0.04", "Cu 2.17 1.27 0.01", "Cu -4.38 -5.04 0.01", "Cu -6.57 3.78 0.01", "Cu -0.02 2.53 0.01", "Cu 2.17 -1.26 0.01", "Cu -2.20 -3.78 0.00", "Cu -4.38 5.05 0.01", "Cu -6.57 1.26 0.01", "Cu -6.57 -3.78 0.01", "Cu -2.20 3.78 0.01", "Cu -0.02 -2.52 0.01", "Cu -6.57 -1.26 0.01"]}}, "as_the_other_functionals_relaxed_it": {"rev-vdW-DF2": {"lattice_longer_by_percent": 1.3, "bond_from_its_Sb_to_Cu_ang": 2.79}, "vdW-DF2": {"lattice_longer_by_percent": 5.4, "binding": "Its Sb is bonded to 1 Cu of the surface.", "bond_from_its_Sb_to_Cu_ang": 2.69}}, "orbital_levels_from_the_vacuum_eV": {"about": "An empty level within 1.2 eV of the vacuum is left out.", "r²SCAN+rVV10": {"free_adsorbate": {"highest_filled": -5.44}}}, "runs_below": "They are those on the slab with its adsorbate, and any that ran out of memory. The references' had like inputs, and are left out with their warnings. The first steps were stopped after six on purpose, which the DFT code can call a failure.", "run_times": ["run in the DFT code that needed more memory, 2 runs: 49 to 216 s each on 8 vCPUs (AMD EPYC).", "relaxations with a learned potential, and not DFT (130 atoms): 27 s on one shared H100.", "search for poses with the learned potential PET-MAD-S 1.6.0 and D3 (130 atoms): 2,168 s on 16 vCPUs (AMD EPYC).", "r²SCAN+rVV10 first steps from several poses in the DFT code, 3 runs (130 atoms): 1,408 to 3,151 s each on 8 vCPUs (AMD EPYC).", "r²SCAN+rVV10 relaxation, 4 runs (130 atoms): 205 to 2,427 s each on 8 vCPUs (AMD EPYC).", "r²SCAN+rVV10 single point, 4 runs (130 atoms): 577 to 1,362 s each on 16 vCPUs (AMD EPYC).", "rev-vdW-DF2 relaxation (130 atoms): 888 s on 8 vCPUs (AMD EPYC).", "rev-vdW-DF2 single point (130 atoms): 197 s on 16 vCPUs (AMD EPYC).", "vdW-DF2 relaxation (130 atoms): 1,661 s on 16 vCPUs (AMD EPYC).", "vdW-DF2 single point (130 atoms): 134 s on 32 vCPUs (Intel Xeon)."]}